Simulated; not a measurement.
{"formula": "InGa3O6", "space_group": "Cm", "property": "large polarons", "method": {"name": "r²SCAN, by Fröhlich's model and Feynman's solution of it, from the band masses, the Born charges and the vibrations at Γ", "program": "dft", "known_error": "In our tests on six simple semiconductors and halides, the electrons' coupling lay within 20% of the value that follows from measurements in five (listed by Devreese, arXiv:cond-mat/0004497) and was half of it in CuCl (whose measured phonon we took from memory), and holes, edges of d or f bands and compounds of Pb, Bi or Po weren't tested."}, "notes": ["Spin–orbit coupling is left out. Where the edge is made of the p, d or f levels of In, it can change a mass severalfold, and the other values change with the mass.", "Masses are in electron masses, at the polar phonons' energy from each band edge, and α is the Fröhlich coupling. The model leaves out short-range forces, which can trap a carrier whatever its α.", "Here k is in the reciprocal vectors of the cell that is given.", "The remaining notes are on the crystal's structure and ground state.", "The gap of an oxide of Zn, Cd, In or tetravalent Sn in r²SCAN is often half the real one."], "caution": "Some of these results are doubtful; see the notes after them.", "values": {"electron_frohlich_coupling": 1.49, "electron_polaron_binding_meV": 86, "electron_polaron_mass_m_e": 0.33, "hole_frohlich_coupling": 5.53, "hole_polaron_binding_meV": null, "hole_polaron_mass_m_e": null, "mean_longitudinal_polar_phonon_meV": 57}, "structure": {"cell": {"a": 11.506, "b": 3.174, "c": 6.763, "beta": 109.02}, "sites": [["In", "2a", 0, 0, 0], ["Ga", "2a", 0.2506, 0, 0.656], ["Ga", "2a", 0.4943, 0, 0.5226], ["Ga", "2a", 0.7876, 0, 0.2452], ["O", "2a", 0.3602, 0, 0.9164], ["O", "2a", 0.3065, 0, 0.4133], ["O", "2a", 0.6669, 0, 0.5822], ["O", "2a", 0.6329, 0, 0.074], ["O", "2a", 0.9572, 0, 0.291], ["O", "2a", 0.9924, 0, 0.6826]], "relaxed_in": "r²SCAN", "starting_structure": "a calculated one from the Alexandria database"}, "ground_state": {"method": "r²SCAN", "program": "dft", "energy_above_hull_meV_per_atom": 96, "magnetic_order": "none"}, "notes_on_the_results": {"notes": ["ε∞ is 3.88 and ε₀ is 13.9, and 1/ε∞ − 1/ε₀, as a mean over directions, is 0.183. The longitudinal polar modes that screen most lie between 20 and 97 meV. One mean stands for them only roughly.", "Electrons, at Γ: the conductivity mass is 0.25, and α uses ⟨√m⟩² = 0.25. Summed over the polar modes, α is 1.49, and with a mean phonon of 57 meV the length √(ħ/2mω) is 16.3 Å. The polaron is bound by 86.2 meV, and its mass is 0.33.", "Holes, at the zone-boundary point k = (0.5, 0.5, −0.5): the conductivity mass is 1.4, and α uses ⟨√m⟩² = 3.5. Summed over the polar modes, α is 5.53, and with a mean phonon of 56 meV the length √(ħ/2mω) is 4.4 Å. The polaron is bound by 344 meV, and its mass is 55. With the band's anisotropy, the coupling is taken to add to the polaron's mass as α = 8.26 would in a round band. By direction and band, the masses run from about 0.60 to 41 or more, so one mass stands for them only roughly. The polaron's binding and mass count as no value, since so strongly coupled a carrier may well trap itself and hop, which a large polaron's model doesn't describe.", "The remaining notes are on the crystal's structure and ground state.", "The crystal's relaxation moved far from the starting structure."]}, "run_times": {"this_property": ["r²SCAN DFPT Γ-point phonons, permittivity and Born charges with their ground state (10 atoms, 135 k-points, 135-point k-mesh for the density and further k-points of its own for the field's response): 41 s on 16 vCPUs (AMD EPYC).", "r²SCAN single point with band energies, 3 runs (10 atoms, 96 k-points): from 9 s (bands at 15 k-points) to 16 s (bands at 105 k-points) on 4 vCPUs (AMD EPYC), summing to 34 s.", "r²SCAN single point with band energies (10 atoms, 96 k-points, bands at 189 k-points): 11 s on 16 vCPUs (AMD EPYC).", "Together these used 16 vCPU-minutes."]}}